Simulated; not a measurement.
{"formula": "Hf3TiPd2", "space_group": "P4mm", "property": "relaxed structure and formation energy", "method": {"name": "r²SCAN", "program": "dft", "known_error": "On alloys and other crystals with few anions or none in our tests, it missed measured formation enthalpies by 0.05 eV per atom and volumes by 1.5% on average. Its competing phases and elements may have used any of our builds. Put on one zero, their energies agreed within 0.13 meV per atom in nine of ten, but about one magnetic run in fifty ended in another state."}, "notes": ["A learned potential took the relaxation's first steps, and DFT finished it. No distortion of lower symmetry was looked for, except any that an order of spins or orbitals brings, so the crystal may be unstable against one.", "The values with spin–orbit coupling rest on a further run, with no atom moved. All the others leave it out.", "The hull is built from a list of measured and predicted phases of these elements, in the same method. Most of those were relaxed by a learned potential and then loosely by DFT, which in a few left the potential's cell as it was.", "In our tests the cohesive energies of 22 transition metals missed by 0.4 eV per atom on average, and a compound carries its elements' errors in proportion.", "The states at the Fermi level are averaged over about 0.1 eV.", "A label such as Hf1 counts that element's sites, in the structure's order.", "The formation energy is relative to hcp Hf, ω-Ti (lower in r²SCAN than its usual form) and fcc Pd (ferromagnetic in r²SCAN, unlike the real metal; the moments lower that metal by about 10 meV per Pd atom).", "Our list of phases has no other structure of this formula, so none was compared."], "values": {"formation_energy_eV_per_atom": -0.488, "energy_above_hull_meV_per_atom": 11, "cohesive_energy_eV_per_atom": 5.82, "band_gap_eV": 0.0, "states_at_fermi_level_per_eV_per_atom": 0.59, "unenhanced_sommerfeld_coefficient_mJ_per_K2_per_mol_of_atoms": 1.38, "density_g_per_cm3": 11.95, "volume_Å3_per_atom": 18.45, "magnetic_order": "none", "formation_energy_with_spin_orbit_eV_per_atom": -0.49, "band_gap_with_spin_orbit_eV": 0.0, "states_at_fermi_level_with_spin_orbit_per_eV_per_atom": 0.59, "dimensions_of_bonding": 3, "is_polar": true, "nearest_neighbours_Å": {"Ti–Pd": 2.75, "Hf–Pd": 2.86}, "neighbours": {"Hf1": "5 Pd (4 at 2.86 and 1 at 3.37 Å), 4 Ti at 2.92 Å and 5 Hf (4 at 3.23 and 1 at 3.47 Å)", "Hf2": "4 Pd at 2.88 Å and 9 Hf (4 at 3.05, 4 at 3.23 and 1 at 3.47 Å)", "Hf3": "4 Pd at 2.88 Å, 8 Hf (4 at 3.05 and 4 at 3.23 Å) and 1 Ti at 3.29 Å", "Ti": "4 Pd at 2.75 Å, 5 Hf (4 at 2.92 and 1 at 3.29 Å) and 4 Ti at 3.23 Å", "Pd1": "4 Ti at 2.75 Å, 5 Hf (4 at 2.88 and 1 at 3.37 Å) and 4 Pd at 3.23 Å", "Pd2": "8 Hf (4 at 2.86 and 4 at 2.88 Å) and 4 Pd at 3.23 Å"}, "lowest_mixture_of_other_formulas": [{"formula": "Hf2Pd", "space_group": "I4/mmm", "share_of_atoms": 0.75, "formation_energy_eV_per_atom": -0.514, "structure_is_from": "the Materials Project"}, {"formula": "Ti2Pd", "space_group": "I4/mmm", "share_of_atoms": 0.25, "formation_energy_eV_per_atom": -0.453, "structure_is_from": "the Materials Project"}], "energy_above_that_mixture_meV_per_atom": 11}, "structure": {"cell": {"a": 3.229, "c": 10.616}, "sites": [["Hf", "1a", 0, 0, 0], ["Hf", "1a", 0, 0, 0.3273], ["Hf", "1b", 0.5, 0.5, 0.5179], ["Ti", "1b", 0.5, 0.5, 0.8278], ["Pd", "1a", 0, 0, 0.6827], ["Pd", "1b", 0.5, 0.5, 0.1618]], "relaxed_in": "r²SCAN", "before_relaxation": {"source": "a calculated one from the Open Quantum Materials Database", "space_group": "P4mm", "cell": {"a": 3.249, "c": 10.527}, "sites": [["Hf", "1a", 0, 0, 0], ["Hf", "1a", 0, 0, 0.3287], ["Hf", "1b", 0.5, 0.5, 0.5186], ["Ti", "1b", 0.5, 0.5, 0.8286], ["Pd", "1a", 0, 0, 0.6829], ["Pd", "1b", 0.5, 0.5, 0.1641]]}}, "notes_on_the_results": {"notes": ["No lower state came from starting with parallel or opposed spins."]}, "run_times": {"relaxation_and_ground_state": ["The learned potential PET-MAD, first guess at the structure, which DFT may not use (6 atoms): 11 s on 4 vCPUs (Intel Xeon).", "r²SCAN single point, 10 runs: from 12 s (6 atoms, 288 k-points, light settings) to 80 s (12 atoms, 144 k-points, spin-polarised, light settings) on 4 vCPUs (Intel Xeon), summing to 6.4 min.", "r²SCAN relaxation (6 atoms, 324 k-points, 5 steps): 29 s on 4 vCPUs (Intel Xeon).", "r²SCAN single point with band energies (6 atoms, 392 k-points, bands at 196 k-points): 46 s on 4 vCPUs (Intel Xeon).", "r²SCAN single point with density of states (6 atoms, 243 k-points, 1,944-point k-mesh for the density of states): 35 s on 4 vCPUs (Intel Xeon).", "r²SCAN+SOC single point with density of states (6 atoms, 243 k-points, 1,944-point k-mesh for the density of states): 22 s on 16 vCPUs (AMD EPYC).", "Together these used 40 vCPU-minutes."]}}